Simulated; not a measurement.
{"title": "HF turning OH into H₂O, on hydroxylated β-Ga₂O₃(010), with 5.8 terminal OH and 5.8 bridging OH per nm²", "sort": "an anion's removal by an acid", "process": "chemical etching, by neutral molecules or atoms in a vacuum, with no ions, light or solvent", "equation": "*Ga + *OH + HF(g) → *Ga–F + H₂O(g)", "notation": "A star marks an atom that is bound to the rest of the solid, a dot a dangling bond, and (g) one molecule or atom in the gas.", "surface": "hydroxylated β-Ga₂O₃(010), with 5.8 terminal OH and 5.8 bridging OH per nm².", "molecules": ["HF, hydrogen fluoride"], "series": [{"series": "A molecule parts over two of the surface's atoms (the proton's relay: none; the surface: hydroxylated β-Ga₂O₃(010), with 5.8 terminal OH and 5.8 bridging OH per nm²; the atoms to which its halves are drawn: Ga and OH)", "what_changes": "the etchant", "here": "HF"}, {"series": "A molecule parts over two of the surface's atoms (the etchant: HF; the surface: hydroxylated β-Ga₂O₃(010), with 5.8 terminal OH and 5.8 bridging OH per nm²; the atoms to which its halves are drawn: Ga and OH)", "what_changes": "the proton's relay", "here": "none"}, {"series": "A molecule parts over two of the surface's atoms (the etchant: HF; the proton's relay: none; the atoms to which its halves are drawn: a cation and OH)", "what_changes": "the surface and its site", "here": "hydroxylated β-Ga₂O₃(010), with 5.8 terminal OH and 5.8 bridging OH per nm²; Ga and OH"}], "method": {"slab": "The slab was cut from the bulk crystal, with 6 planes, of which the lowest 2 are held. Water was split on it, at places that were sought with the learned potential PET-MAD and ranked in r²SCAN+rVV10. Its back has the same ending, which is held too. For this record DFT relaxed all but the 64 held atoms of the slab's 168 (Ga₄₈H₃₂O₈₈), in a periodic cell of 11.59 by 12.21 Å at 104° (1.37 nm²) that is 25 Å high. The cell's sides and the held atoms' places were set beforehand, with our DFT code, another plane-wave PAW code.", "dft": "Plane-wave PAW DFT in VASP 6.6.1, with a cutoff of 500 eV, the Γ point alone, Gaussian smearing of 0.01 eV and a dipole correction. Each gas is one molecule in a box, at the same cutoff. The PAW datasets are VASP's F_GW_new, Ga_d, H_GW and O_GW_new, whose projectors are applied in real space on slabs. Structures were converged on r²SCAN+rVV10's own forces, to 0.03 eV/Å unless a doubt says otherwise, by our optimiser, in which a learned potential only chooses the next point. Each energy is then a single point from a fresh start, with its total moment held at a whole number. Where a closed shell on a slab had orbitals that polarise easily, or a narrow gap, a start with opposed moments was tried too, and a triplet if that won, if the gap was narrow or, in r²SCAN+rVV10, if one atom had filled and empty levels close together. A molecule with a small gap was tried at other total moments. Other methods began from r²SCAN+rVV10's moments, and on a slab kept an open shell's total. The lowest state is given, and that search can miss a lower one. The values in HSE06-D3(BJ), rev-vdW-DF2 and RPBE are such single points on r²SCAN+rVV10's structures, and not those methods' own minima or saddles. RPBE has no dispersion term, so can put a state that dispersion binds, as it does a large adsorbed molecule, far too high. Short launches in RPBE start each run, seed its spins, and print the charges of r²SCAN+rVV10's orbitals, which they then hold still. Their energies and forces, of which VASP can warn, aren't used. HSE06's exact exchange is on VASP's coarser grid (PRECFOCK = Fast), which by an estimate puts about 1% of such cases off by 0.02 to 0.05 eV, or over 10% of a small value.", "search": "Paths were searched with the potential PET-MAD (PET-MAD-S 1.6, learned from r²SCAN without spin), with D3(BJ) added. From 16 choices of reacting atoms it relaxed 171 poses with the bonds half made, tried to climb from 25 of them to saddles, and drove the bonds from 16 other starts, and found 21 paths, repeats included. The choices were of these sorts: over two bonded atoms; over two atoms that aren't bonded. 8 of the lowest paths were then tried in DFT. The record gives one that runs downhill from the gas if there is one, and otherwise the lowest, preferring those without side reactions. Each saddle has a negative curvature in DFT, and was followed down on both sides. A lower path, or another reaction altogether, may exist. Any barrier between the gas and the path's start wasn't searched for in DFT. Beside those counts, a second search from 38 new starts, with another learned potential, offered DFT two further paths. The path that is given came from it. The lowest product was also sought by a second search, from new starts.", "zero_point_terms": "They are harmonic, from the vibrations of 10 atoms at and around the reacting bonds, with all the others held. DFT's are from central differences of 0.03 Å, which soften the turning of an X–H, so that a free H₂'s or HF's reads up to about 200i cm⁻¹. "}, "known_errors": ["This sort of step hasn't been checked against measurements. Where 17 saddles from the same search were set against experiments, mostly for small molecules on silicon and metals, r²SCAN+rVV10's energy from the gas was off by 0.38 eV on average (70% of their mean size), and too low in 16. These checks, and any counts of repeated searches, are from calculations in our DFT code, another code. The quickest 26 of 28 steps that were searched afresh in both codes had the same sort of outcome, though in one a search found only a part of the path. Their r²SCAN+rVV10 barriers and other energies differed by a mean 0.018 eV (under 2%), and by at most 0.05 eV but for two reaction energies (0.13 and 0.28 eV), whose searches probably found different products. The other 2 weren't compared.", "In a random 44 steps with a whole barrier, a harder search from another seed moved that by a mean 0.04 eV (3%), and lowered no highest saddle by over 0.05 eV, but in two it found only a barrier 0.3 or 0.5 eV (5 or 48%) higher. Of eight with a partial or stray path, it lowered one by 1.05 eV (75% of those barriers' mean). Of 11 with no barrier, it gave a saddle in one. ", "Energies are electronic ones, extrapolated to no smearing, with no zero-point, thermal or entropy terms and no spin–orbit coupling. They hold for this slab and coverage, and the slab's size wasn't varied for this case."], "reacting_bonds": {"mechanism_searched": "The molecule's F goes to Ga. Its H goes to OH, which leaves as H₂O.", "site_and_mechanism": "over two bonded atoms", "bonds_to_form": ["Ga125–F169", "O153–H170"], "bonds_to_break": ["F169–H170"], "bonds_free_to_break_or_stay": ["O153–Ga125"]}, "outcome": "One saddle was found on the path. The step's largest rise is from the path's end to the products apart.", "values": [{"quantity": "barrier", "definition": "The energy of the saddle less that of the path's start.", "eV": {"r²SCAN+rVV10": 0.17, "HSE06-D3(BJ)": 0.23, "rev-vdW-DF2": 0.24, "RPBE": 0.26}, "agreement": "The slab's 3 methods with dispersion span 0.07 eV, or 41% of r²SCAN+rVV10's value.", "zero_point_term_to_add_eV": {"r²SCAN+rVV10": -0.01}}, {"quantity": "saddle's energy from the gas", "definition": "The energy of the saddle less that of the reactants apart. It's negative where the saddle lies below the gas's level.", "eV": {"r²SCAN+rVV10": -0.72, "HSE06-D3(BJ)": -0.55, "rev-vdW-DF2": -0.62, "RPBE": -0.28}, "agreement": "The slab's 3 methods with dispersion agree on the sign, and span 0.17 eV, or 24% of r²SCAN+rVV10's value. RPBE, without dispersion, has the same sign as r²SCAN+rVV10.", "zero_point_term_to_add_eV": {"r²SCAN+rVV10": 0.04}}, {"quantity": "reverse barrier", "definition": "The energy of the saddle less that of the path's end.", "eV": {"r²SCAN+rVV10": 0.54, "HSE06-D3(BJ)": 0.48, "rev-vdW-DF2": 0.46, "RPBE": 0.37}, "agreement": "The slab's 3 methods with dispersion span 0.08 eV, or 15% of r²SCAN+rVV10's value.", "zero_point_term_to_add_eV": {"r²SCAN+rVV10": -0.09}}, {"quantity": "largest rise", "definition": "Each method's own largest rise from one state to a later one, between the reactants and the products, among the states that it calculated. In r²SCAN+rVV10 it's from the path's end to the products apart. In r²SCAN+rVV10 its surface after the step lies 0.37 eV above the lowest product found, so a better way to the gas may need up to that much less.", "eV": {"r²SCAN+rVV10": 1.21, "HSE06-D3(BJ)": 1.04, "rev-vdW-DF2": 1.01, "RPBE": 0.48}, "agreement": "The slab's 3 methods with dispersion span 0.20 eV, or 17% of r²SCAN+rVV10's value.", "zero_point_term_to_add_eV": {"r²SCAN+rVV10": -0.14}}, {"quantity": "adsorption energy", "definition": "The energy of the path's start less that of the reactants apart. It's negative where the gas binds, before it reacts. Only places near the reacting sites were searched.", "eV": {"r²SCAN+rVV10": -0.89, "HSE06-D3(BJ)": -0.78, "rev-vdW-DF2": -0.86, "RPBE": -0.54}, "agreement": "The slab's 3 methods with dispersion agree on the sign, and span 0.11 eV, or 12% of r²SCAN+rVV10's value. RPBE, without dispersion, has the same sign as r²SCAN+rVV10.", "zero_point_term_to_add_eV": {"r²SCAN+rVV10": 0.05}}, {"quantity": "reaction energy", "definition": "The energy of the products apart less that of the reactants apart. It's negative where the step releases energy. The surface after was relaxed from this path's end, and may not be in its lowest form.", "eV": {"r²SCAN+rVV10": -0.05, "HSE06-D3(BJ)": 0.01, "rev-vdW-DF2": -0.06, "RPBE": -0.17}, "agreement": "The slab's 3 methods with dispersion lie on both sides of zero, and span 0.07 eV. RPBE, without dispersion, has the same sign as r²SCAN+rVV10.", "zero_point_term_to_add_eV": {"r²SCAN+rVV10": 0.0}}, {"quantity": "reaction energy to the lowest product found", "definition": "The same equation's energy, to the lowest product of a separate search over sites and conformers, which a learned potential proposed and DFT relaxed. No path to that product was calculated. This case's series take this value. Its route or site: over two bonded atoms. In it Ga125 is bonded to F169, O105, O132, O137 and O113; F169 is bonded to Ga125.", "eV": {"r²SCAN+rVV10": -0.42, "HSE06-D3(BJ)": -0.38, "rev-vdW-DF2": -0.39, "RPBE": -0.51}, "agreement": "The slab's 3 methods with dispersion agree on the sign, and span 0.04 eV, or 10% of r²SCAN+rVV10's value. RPBE, without dispersion, has the same sign as r²SCAN+rVV10."}, {"quantity": "reaction energy before anything leaves", "definition": "The energy of the path's end less that of the reactants apart.", "eV": {"r²SCAN+rVV10": -1.25, "HSE06-D3(BJ)": -1.03, "rev-vdW-DF2": -1.07, "RPBE": -0.64}, "agreement": "The slab's 3 methods with dispersion agree on the sign, and span 0.22 eV, or 18% of r²SCAN+rVV10's value. RPBE, without dispersion, has the same sign as r²SCAN+rVV10.", "zero_point_term_to_add_eV": {"r²SCAN+rVV10": 0.13}}, {"quantity": "desorption energy of what leaves", "definition": "The energy of the products apart less that of the path's end. It includes the surface's relaxation afterwards, and no barrier to it was searched for. In r²SCAN+rVV10 its surface after the step lies 0.37 eV above the lowest product found, so a better way to the gas may need up to that much less.", "eV": {"r²SCAN+rVV10": 1.21, "HSE06-D3(BJ)": 1.04, "rev-vdW-DF2": 1.01, "RPBE": 0.48}, "agreement": "The slab's 3 methods with dispersion agree on the sign, and span 0.20 eV, or 17% of r²SCAN+rVV10's value. RPBE, without dispersion, has the same sign as r²SCAN+rVV10.", "zero_point_term_to_add_eV": {"r²SCAN+rVV10": -0.14}}], "rate_constants": {"about": "log₁₀ of rates in s⁻¹ over one saddle at one site, by harmonic transition-state theory. Each takes its method's energies, and r²SCAN+rVV10's quantum vibrations of the atoms that the zero-point terms cover, with those under 50 cm⁻¹ raised to that. The spread is that of the methods with dispersion. It isn't the whole error, since tunnelling, other paths, anharmonic motion and the other atoms' entropy are left out. None is given where a barrier is too low for the theory, or from a molecule that the method binds by under 3kT. They haven't been checked against measurements, and aren't rates of growth or etching.", "tables": [{"of": "From the path's start over the saddle. The molecule can desorb instead, so this doesn't rank gases by how readily they react. The products lie above this saddle, so the whole step can be far slower.", "rates": [{"celsius": 25, "log10_per_second": {"r²SCAN+rVV10": 10.0, "HSE06-D3(BJ)": 9.0, "rev-vdW-DF2": 8.7, "RPBE": 8.5}, "spread_in_decades": 1.3}, {"celsius": 250, "log10_per_second": {"r²SCAN+rVV10": 11.2, "HSE06-D3(BJ)": 10.7, "rev-vdW-DF2": 10.5, "RPBE": 10.4}, "spread_in_decades": 0.7}, {"celsius": 600, "log10_per_second": {"r²SCAN+rVV10": 11.9, "HSE06-D3(BJ)": 11.6, "rev-vdW-DF2": 11.5, "RPBE": 11.4}, "spread_in_decades": 0.4}]}, {"of": "Backwards from the path's end over the saddle. The molecule can desorb instead, so this doesn't rank gases by how readily they react.", "rates": [{"celsius": 25, "log10_per_second": {"r²SCAN+rVV10": 5.3, "HSE06-D3(BJ)": 6.2, "rev-vdW-DF2": 6.6, "RPBE": 8.1}, "spread_in_decades": 1.3}, {"celsius": 250, "log10_per_second": {"r²SCAN+rVV10": 8.5, "HSE06-D3(BJ)": 9.0, "rev-vdW-DF2": 9.3, "RPBE": 10.1}, "spread_in_decades": 0.8}, {"celsius": 600, "log10_per_second": {"r²SCAN+rVV10": 10.2, "HSE06-D3(BJ)": 10.5, "rev-vdW-DF2": 10.7, "RPBE": 11.2}, "spread_in_decades": 0.5}]}]}, "states": {"about": "All of these are r²SCAN+rVV10's, unless a key names another method. An atom's number is its place in the cell, and a bonded neighbour is any atom within about 1.3 times the sum of the covalent radii, which at a saddle can be a mere contact. Energies count from the surface before the step, with any arriving gas far away. An imaginary wavenumber is from DFT's curvature along a direction that the optimiser's model gave, so its size is roughly a lower limit. Stiff vibrations are the harmonic ones above 1300 cm⁻¹, of the atoms around the reacting bonds alone. A slab's gap and edges are those of the whole thin slab at its k-points, surface states and underside included, so they aren't the material's own. Where a molecule has no bound empty level, its LUMO is a state of its box. The dipole is the whole cell's, and is positive where its positive end is on top. Bader's charges are from VASP's smooth valence density, in basins that critic2 found, and in tests lay up to 0.23 e from those of our DFT code (about 6% of Si's, and 10% of H's). ", "in_order": [{"state": "the surface before the step", "is": "a minimum", "lengths_Å": {"O153–Ga125": 1.9}, "stiff_vibrations_per_cm": [2921, 3826], "bonded_neighbours_Å": {"Ga125": "O105 1.87, O132 1.89, O153 1.90, O137 1.93, O113 2.08", "O153": "H167 0.96, Ga125 1.90"}, "bader_charges_e": {"Ga125": 1.95, "O153": -1.32}, "gap_eV": {"r²SCAN+rVV10": 3.4, "HSE06-D3(BJ)": 4.62}, "band_edges_from_the_vacuum_eV": {"r²SCAN+rVV10": {"highest_filled": -6.92, "lowest_empty": -3.52}, "HSE06-D3(BJ)": {"highest_filled": -7.8, "lowest_empty": -3.17}}, "dipole_e_Å": -0.06}, {"state": "the arriving gas", "is": "a molecule of HF", "lengths_Å": {"F169–H170": 0.92}, "stiff_vibrations_per_cm": [4055], "bonded_neighbours_Å": {"F169": "H170 0.92", "H170": "F169 0.92"}, "bader_charges_e": {"F169": -0.77, "H170": 0.77}, "homo_lumo_gap_eV": {"r²SCAN+rVV10": 9.72, "HSE06-D3(BJ)": 10.73}}, {"state": "the path's start", "is": "a minimum", "energy_eV": -0.89, "lengths_Å": {"Ga125–F169": 3.42, "O153–H170": 1.28, "F169–H170": 1.09, "O153–Ga125": 1.88}, "stiff_vibrations_per_cm": [1440, 1549, 2669, 3792], "bonded_neighbours_Å": {"Ga125": "O153 1.88, O105 1.90, O132 1.92, O137 1.94, O113 1.97", "O153": "H167 0.96, Ga125 1.88", "F169": "H170 1.09", "H170": "F169 1.09"}, "bader_charges_e": {"Ga125": 1.97, "O153": -1.28, "F169": -0.8, "H170": 0.73, "sum over the atoms from the gas": -0.08}, "gap_eV": {"r²SCAN+rVV10": 3.41, "HSE06-D3(BJ)": 4.64}, "dipole_e_Å": -0.48}, {"state": "the saddle", "is": "a saddle", "energy_eV": -0.72, "lengths_Å": {"Ga125–F169": 2.4, "O153–H170": 1.32, "F169–H170": 1.08, "O153–Ga125": 1.91}, "angles_deg": {"H170–F169–Ga125": 63, "O153–Ga125–F169": 64, "F169–H170–O153": 152, "Ga125–O153–H170": 81}, "stiff_vibrations_per_cm": [1336, 1728, 2894, 3768], "bonded_neighbours_Å": {"Ga125": "O105 1.90, O132 1.90, O153 1.91, O137 1.94, O113 2.02", "O153": "H167 0.97, Ga125 1.91", "F169": "H170 1.08", "H170": "F169 1.08"}, "bader_charges_e": {"Ga125": 1.99, "O153": -1.29, "F169": -0.8, "H170": 0.71}, "gap_eV": {"r²SCAN+rVV10": 3.41, "HSE06-D3(BJ)": 4.64}, "dipole_e_Å": -0.25}, {"state": "the path's end", "is": "a minimum", "energy_eV": -1.25, "lengths_Å": {"Ga125–F169": 1.85, "O153–H170": 0.97, "F169–H170": 2.48, "O153–Ga125": 2.08}, "stiff_vibrations_per_cm": [1596, 3051, 3376, 3751], "bonded_neighbours_Å": {"Ga125": "F169 1.85, O132 1.92, O137 1.97, O105 1.98, O113 2.02, O153 2.08", "O153": "H170 0.97, H167 0.99, Ga125 2.08", "F169": "Ga125 1.85", "H170": "O153 0.97"}, "bader_charges_e": {"Ga125": 2.04, "O153": -1.3, "F169": -0.78, "H170": 0.66}, "gap_eV": {"r²SCAN+rVV10": 3.36, "HSE06-D3(BJ)": 4.6}, "dipole_e_Å": -0.1}, {"state": "the surface after the step", "is": "a minimum", "lengths_Å": {"Ga125–F169": 1.81}, "stiff_vibrations_per_cm": [2794], "bonded_neighbours_Å": {"Ga125": "F169 1.81, O132 1.91, O137 1.92, O113 1.94, O105 1.97", "F169": "Ga125 1.81"}, "bader_charges_e": {"Ga125": 2.0, "F169": -0.75}, "gap_eV": {"r²SCAN+rVV10": 3.37, "HSE06-D3(BJ)": 4.6}, "band_edges_from_the_vacuum_eV": {"r²SCAN+rVV10": {"highest_filled": -7.27, "lowest_empty": -3.9}, "HSE06-D3(BJ)": {"highest_filled": -8.15, "lowest_empty": -3.55}}, "dipole_e_Å": -0.35}, {"state": "the leaving gas", "is": "a molecule of H₂O", "lengths_Å": {"O153–H170": 0.96}, "stiff_vibrations_per_cm": [1634, 3777, 3881], "bonded_neighbours_Å": {"O153": "H167 0.96, H170 0.96", "H170": "O153 0.96"}, "bader_charges_e": {"O153": -1.22, "H170": 0.62}, "homo_lumo_gap_eV": {"r²SCAN+rVV10": 7.2, "HSE06-D3(BJ)": 7.96}}]}, "structures": {"about": "Positions in Å of the reacting groups and the atoms that hold them, with the vacuum along +z. The minima and saddles are r²SCAN+rVV10's. The slab is periodic in its plane, so two bonded atoms may be printed a cell apart.", "the path's start": "O105 4.23 4.01 14.15; O113 1.60 3.92 14.19; Ga125 2.99 4.02 15.59; O132 2.82 2.11 15.57; O137 2.93 5.96 15.67; O153 2.86 3.93 17.47; H167 2.84 4.79 17.90; F169 0.93 2.67 17.96; H170 1.84 3.24 17.79", "the saddle": "O105 4.25 4.01 14.10; O113 1.63 3.91 14.18; Ga125 3.07 4.00 15.60; O132 2.83 2.11 15.57; O137 2.90 5.93 15.67; O153 3.79 3.90 17.37; H167 4.20 4.71 17.66; F169 1.46 3.82 17.37; H170 2.50 3.84 17.65", "the path's end": "O105 4.19 4.05 14.17; O113 1.61 3.91 14.13; Ga125 2.91 4.03 15.68; O132 2.87 2.11 15.56; O137 2.90 5.99 15.69; O153 4.35 4.18 17.18; H167 4.96 4.92 16.93; F169 1.61 3.96 17.00; H170 3.84 4.46 17.95"}, "run_times": ["search for the step's paths with the learned potential PET-MAD and D3(BJ) (170 atoms): 5,278 s on 16 vCPUs (AMD EPYC).", "starts for a second search with the learned potential PET-MAD and D3(BJ) (170 atoms): 494 s on 8 vCPUs (AMD EPYC).", "searches for saddles and their ends with a learned potential, and not DFT (170 atoms): 129 s on one shared H100.", "single points on a second search's paths with the learned potential PET-MAD and D3(BJ) (170 atoms): 211 s on 4 vCPUs (Intel Xeon).", "r²SCAN+rVV10 relaxation in VASP, with the learned potential PET-MAD choosing the steps, 11 runs (167 to 170 atoms): 809 to 1,718 s each on 32 vCPUs (AMD EPYC, Intel Xeon).", "r²SCAN+rVV10 single point in VASP, after a rough start in RPBE, 14 runs (167 to 170 atoms): 562 to 1,143 s each on 32 vCPUs (AMD EPYC, Intel Xeon).", "r²SCAN+rVV10 relaxation of a molecule in VASP, with the learned potential PET-MAD choosing the steps, 2 runs (2 to 3 atoms): 76 to 112 s each on 8 vCPUs (AMD EPYC).", "r²SCAN+rVV10 single point of a molecule in VASP, after a rough start in RPBE, 2 runs (2 to 3 atoms): 94 to 97 s each on 8 vCPUs (AMD EPYC).", "r²SCAN+rVV10 search for saddles and their ends in VASP, with the learned potential PET-MAD choosing the steps (170 atoms): 22,680 s on 32 vCPUs (AMD EPYC).", "search for the lowest product with the learned potential PET-MAD and D3(BJ) (170 atoms): 405 s on 16 vCPUs (Intel Xeon).", "first guesses at the step's saddles with the learned potential PET-MAD and D3(BJ) (170 atoms): 369 s on 16 vCPUs (Intel Xeon).", "relaxations with a learned potential, and not DFT (167 atoms): 33 s on one shared H100.", "checks of the proposed structures with the learned potential PET-MAD and D3(BJ) (170 atoms): 41 s on 8 vCPUs (Intel Xeon).", "relaxations with the learned potential PET-MAD and D3(BJ) (167 atoms): 142 s on 8 vCPUs (Intel Xeon).", "rev-vdW-DF2 single point in VASP, after a rough start in RPBE, 6 runs (167 to 170 atoms): 537 to 901 s each on 16 vCPUs (AMD EPYC, Intel Xeon).", "RPBE single point in VASP, after a rough start in RPBE, 6 runs (167 to 170 atoms): 535 to 663 s each on 16 vCPUs (AMD EPYC, Intel Xeon).", "HSE06-D3(BJ) single point in VASP, after a rough start in RPBE, 6 runs (167 to 170 atoms): 1,245 to 1,805 s each on 32 vCPUs (AMD EPYC).", "rev-vdW-DF2 single point of a molecule in VASP, after a rough start in RPBE, 2 runs (2 to 3 atoms): 29 to 34 s each on 8 vCPUs (AMD EPYC).", "RPBE single point of a molecule in VASP, after a rough start in RPBE, 2 runs (2 to 3 atoms): 16 to 20 s each on 8 vCPUs (AMD EPYC).", "HSE06-D3(BJ) single point of a molecule in VASP, after a rough start in RPBE, 2 runs (2 to 3 atoms): 22 to 30 s each on 8 vCPUs (AMD EPYC).", "r²SCAN+rVV10 force constants by finite differences in VASP, 5 runs (167 to 170 atoms): 9,002 to 16,086 s each on 32 vCPUs (AMD EPYC, Intel Xeon).", "r²SCAN+rVV10 force constants by finite differences in VASP, 2 runs (2 to 3 atoms): 263 to 303 s each on 8 vCPUs (AMD EPYC)."]}